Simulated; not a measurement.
{"formula": "BaZrO3", "space_group": "I4/mcm", "property": "point defect", "of": {"defect": "Dy on Ba's site"}, "method": {"name": "HSE06 supercell at one k-point, with the atoms held where r²SCAN left them after a search in PBEsol, and corrected for its size, with the 4f electrons of Dy held in the core, as many as Dy³⁺ has", "program": "VASP 6.6.1, with our DFT code for the band gap and the permittivities, and pydefect 0.10.1 for the correction", "known_error": "This sort of defect wasn't checked systematically, but donors' levels deeper than 0.1 eV were 0.3 eV from measured ones on average, and anion vacancies' 0.5 eV; any level at which the 4f shell of Dy gains or loses an electron is missing, and so is any charge that needs one."}, "notes": ["Charges from +1 to −1 were calculated, in a supercell of 60 atoms whose images lie 10.3 Å apart. There, at one mean-value k-point, away from Γ, VASP relaxed eight defect structures with PBEsol, and then, with r²SCAN, the best at each charge that the defect held. A relaxation stops, often at its first step in the second functional, once it is predicted to gain under 4 meV more in the first or 8 meV in the second, and that gain is counted. One that runs out of steps may have up to 50 meV left. The size correction (after Kumagai and Oba) uses a static permittivity of 53.", "The remaining notes are on the crystal's structure and ground state.", "The gap in r²SCAN is typically 20 to 30% too narrow, by our tests."], "caution": "Some of these results are doubtful; see the notes after them.", "structure": {"cell": {"a": 5.946, "c": 8.412}, "sites": [["Ba", "4b", 0, 0.5, 0.25], ["Zr", "4c", 0, 0, 0], ["O", "4a", 0, 0, 0.25], ["O", "8h", 0.2429, 0.7429, 0]], "relaxed_in": "r²SCAN", "starting_structure": "a calculated one from the Materials Project"}, "values": {"host_band_gap_eV": 4.7, "stable_charges": [1, 0], "further_charges_may_be_stable": true, "transition_levels": [{"charges": "+1/0", "above_valence_band_eV": 4.7, "below_conduction_band_eV": 0.0, "kind": "shallow donor"}]}, "ground_state": {"method": "r²SCAN", "program": "our DFT code", "energy_above_hull_meV_per_atom": 0, "magnetic_order": "none"}, "notes_on_the_results": {"notes": ["VASP then ran HSE06 on two of the defect's structures and on the perfect cell, with the atoms held. Those are the states that were stable in r²SCAN or might become so, and the hybrid hasn't tested any other charge. The valence-band top is the perfect cell's highest level, moved by r²SCAN's step from its k-point to the true top, and the gap of 4.7 eV is HSE06's by our DFT code.", "As the Fermi level rises through the gap, the defect's charge goes from +1 to 0. (+1/0) is shallow: no deeper state of its electron was found, and a hydrogen-like model with a calculated band mass of 0.65 free-electron masses binds it by under 0.01 eV. No negative state was found to be stable in the gap.", "Counting from the valence-band top, the study from r²SCAN's energies, in the same gap, has (+1/0) shallow, under 0.01 eV from the conduction-band bottom by a hydrogen-like model.", "At a charge of +1, it has 6 O at 2.26 to 2.45 Å, where Ba had 12 O at 2.93 to 3.02 Å (of which 6 O are now 3.41 to 3.62 Å away), and lies 0.7 Å off the site.", "In HSE06 some of the charge is in a band at a charge of 0, so that state is left out.", "The 4f electrons of Dy are held in the core, so any band edge, level or trapping that they would bring is left out. At a charge of −1 the extra electrons spread widely from each of the search's usual starting structures that settled in PBEsol, whose conduction band lies too low. So four distorted starting structures were relaxed again at a k-point where that band lies 0.16 eV higher. None gave a settled structure with those electrons localised in the gap. A DX centre isn't ruled out.", "These further numbers aren't settled. A state at a charge of 0 isn't counted, since some of the charge is in a band. If it is counted, then by HSE06's own states, at +1 and 0, (+1/0) lies 0.31 eV inside the conduction band. The energy of so spread an electron depends on the cell. At its one k-point, the perfect crystal's lowest empty level lies 0.45 eV above the conduction-band bottom, and the electron gains up to 0.15 eV by exchange with itself.", "Places off the site weren't searched at a charge of +1, and so small an ion may lie lower at one. Only the nearest neighbours are listed, so longer bonds may be left out.", "A shallow level's depth isn't the hybrid's own, since the model takes its mass and permittivity from the study in r²SCAN. HSE06 often makes so wide a gap too narrow, by a few tenths of an eV or, in the widest, by over 2 eV, so levels may lie further from one edge or both than is given, and one just inside the true gap may be missed."]}, "run_times": {"this_property": ["Our DFT code, r²SCAN single point, 2 runs (10 atoms): 7 s (75 k-points) and 11 s (245 k-points) on 4 vCPUs (AMD EPYC).", "Our DFT code, HSE06 single point (10 atoms, 75 k-points): 12 s on 16 vCPUs (AMD EPYC).", "Our DFT code, r²SCAN single point with band energies (10 atoms, 5×5×5 k-mesh, bands at 4 k-points): 5 s on 4 vCPUs (AMD EPYC).", "Our DFT code, r²SCAN DFPT Γ-point phonons, permittivity and Born charges with their ground state (10 atoms, 75 k-points, further k-points of its own for the field's response): 11 s on 16 vCPUs (AMD EPYC).", "pydefect, finite-size charge corrections, 12 runs: 2 to 3 s each on 4 vCPUs, summing to 33 s.", "Its runs, timed or not, include those on the perfect crystal, and the semilocal search for the defect's structures."]}}